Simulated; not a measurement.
{"formula": "Li2TlInF6", "space_group": "R-3", "property": "spin–orbit splittings at the band edges", "method": {"name": "r²SCAN with spin–orbit coupling", "program": "dft", "known_error": "In our tests on 11 semiconductors with no atom heavier than tellurium, r²SCAN's split-off energies were typically 5% under the measured ones (in Carrier and Wei, arXiv:cond-mat/0403409), while its gaps are usually too narrow, and its spin splittings have had only one test against measurement (Sakano et al., arXiv:1205.3005)."}, "notes": ["The bands, and so the gap, were made self-consistent with spin–orbit coupling, with no atom moved.", "The crystal has an inversion, which with time reversal keeps every level twofold, so no band's spins are split.", "Coordinates of k are in the reciprocal axes of the conventional cell.", "The remaining notes are on the crystal's structure and ground state.", "Without spin–orbit coupling, the gap in r²SCAN of a halide of Tl or Pb is typically about 10% too narrow.", "With spin–orbit coupling a gap in r²SCAN is usually too narrow, so it needn't be nearer the real one than the gap without."], "caution": "The crystal's structure or ground state is in some doubt; see the notes after the results.", "structure": {"cell": {"a": 5.757, "c": 15.638}, "sites": [["Li", "6c", 0, 0, 0.2689], ["Tl", "3a", 0, 0, 0], ["In", "3b", 0, 0, 0.5], ["F", "18f", 0.0112, 0.4256, 0.0874]], "relaxed_in": "r²SCAN", "starting_structure": "a calculated one from the Alexandria database"}, "values": {"r²SCAN_gap_without_the_coupling_eV": 4.95, "r²SCAN_gap_with_the_coupling_eV": 4.8, "valence_top_at": "zone-boundary point k = (0, 0.5, 1)", "conduction_bottom_at": "zone-boundary point k = (0, 0, 1.5)", "valence_spin_splitting_meV": 0, "valence_spin_splitting_coefficient_α_eV_Å": 0, "conduction_spin_splitting_meV": 0, "conduction_spin_splitting_coefficient_α_eV_Å": 0}, "ground_state": {"method": "r²SCAN", "program": "dft", "energy_above_hull_meV_per_atom": 60, "magnetic_order": "none"}, "notes_on_the_results": {"notes": ["Without the coupling, neither edge is a threefold level that lies clear of the other bands, so no split-off energy is given.", "The remaining notes are on the crystal's structure and ground state.", "Started from a learned potential's guess instead, DFT relaxes the crystal into another form, with space group R-3 and 15.75 Å³ per atom, which is 19 meV per atom lower, and which the energy above the hull doesn't count."]}, "run_times": {"this_property": ["r²SCAN+SOC single point with band energies (10 atoms, 4×4×4 k-mesh, with a search for the band edges over many further k-points): 4 s on 16 vCPUs (AMD EPYC)."]}}